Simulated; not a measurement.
{"material": "amorphous SiO₂/largely crystalline HfO₂ with an oxide layer of 75% Ba and 25% B", "family": "dipole layers between amorphous silica and largely crystalline hafnia", "design": {"dopant": "B", "codopant": "Ba", "share": 75}, "added_cations_1e14_per_cm2": {"B": 1.81, "Ba": 5.44}, "method": "Learned potentials made this structure. NEP89 quenched the two films, and PET-MAD relaxed them, and then, with every mass set to 25 u, melted the middle of the stack at 5000 K, held it at 3200 K for 4.5 ps, cooled it to 1400 K in 9 ps and then to 100 K, and relaxed it. r²SCAN at 500 eV (PAW, Γ point, dipole correction) then relaxed it for up to 12 steps, towards 0.12 eV/Å. Atoms tagged 0 stayed where the potentials put them, and those tagged 2 moved as one body. The undoped stacks' and crystalline oxides' values were calculated beforehand in the DFT code, with the same PAW files. A threshold shift is the vacuum step of a blank, which is the same stack with a layer of HfO₂, less this stack's.", "check_against_measurements": "This method missed its check: for six elements, differences between mean shifts were 0.32 V off, where 0.25 was allowed and predicting no change gives 0.44. That supports a large change's direction, and not its size. The other quantities are unchecked. No measured shift was compared for B. No measured shift was compared for Ba.", "limits": "There is no silicon channel, gate metal or fixed charge, and the layer was put at the interface by hand. The potentials have no explicit long-range electrostatics. PET-MAD's energies favour large dipoles more than r²SCAN's do, so it probably exaggerates differences between layers. The slab's free faces can set its gap. The melt's height is fixed by an assumed volume for each oxide, which the added thickness mostly repeats.", "note": "This is one small glass. Its step scatters from glass to glass by 0.6 to 1.2 V, depending on the layer, so only the mean of many is a prediction. A state's shares are as the DFT code divides it among the atoms, and another division would give other shares.", "zero_of_the_shifts": "The blank only adds HfO₂ to HfO₂, which should shift nothing, yet its vacuum step lies 0.26 ± 0.05 V from that of the stack with no layer, for an unknown cause. So the zero of these shifts is unsure by about that much, and those from the blank were mostly more negative than the measured ones.", "threshold_shift_of_all_cells_V": {"mean": -1.201, "standard_error": 0.093, "cells": 127, "mean_from_the_stack_with_no_layer": -0.94}, "r2SCAN": {"vacuum_step_hafnia_less_silica_eV": 0.889, "slab_gap_eV": 3.278, "highest_filled_state_shares": {"Si": 0.0, "O": 0.95, "Hf": 0.05, "Ba": 0.0, "B": 0.0}, "lowest_empty_state_shares": {"Si": 0.22, "O": 0.69, "Hf": 0.02, "Ba": 0.07, "B": 0.0}, "threshold_shift_V": -2.971, "largest_force_left_eV_per_angstrom": 0.105, "dopants": {"B": {"effective_coordination_number": 2.95, "oxygen_bond_angstrom": 1.378, "share_of_its_oxygens_on_Si": 0.17, "share_of_its_oxygens_on_Hf": 0.67}, "Ba": {"effective_coordination_number": 5.38, "oxygen_bond_angstrom": 2.699, "share_of_its_oxygens_on_Si": 0.44, "share_of_its_oxygens_on_Hf": 0.56}}, "Si_O_Si_bridges": 46, "oxygens_on_one_Si": 5, "O_O_bonds": 0}, "structure_from_the_learned_potentials": {"cell_angstrom": [10.5, 10.5, 29.0], "elements": "Si Si Si O O Si O Si O O O O O Si O Si O Si O O O Si O O Si O O O O O Si Si Si O Si Si O Si O O O O Si O Si O O O O O Si Si O O O Si Si O O O Si O O Si O O O O O O O O Hf O O O Hf O O O O O O O O O O O Hf Hf O O O O Hf O Hf Hf Hf Hf Hf O O O O Hf O Hf O Hf Hf O O O O Hf O O Hf O Hf Hf Hf O O Hf Hf O Hf Hf O O O O Hf O O O O O O O O O O O Ba O Ba B Ba O B O Ba Ba O O Ba O O", "tags": "10000010011110101010001000001111110011000001101000111111111011110110100012221221221222211111122111212121121212221121112221122111221221211122122111111111111111111", "positions_angstrom": [[4.973, 7.594, 11.32], [4.351, 6.326, 8.602], [2.448, 8.462, 7.753], [2.838, 4.144, 5.913], [7.627, 9.33, 5.055], [5.653, 1.527, 7.502], [5.145, 0.739, 8.839], [7.677, 0.293, 5.75], [6.146, 0.677, 6.183], [0.472, 3.763, 12.271], [8.764, 7.496, 12.214], [4.166, 6.397, 10.208], [3.718, 7.399, 12.404], [7.079, 5.138, 5.856], [7.298, 10.064, 10.618], [1.261, 4.443, 6.163], [2.988, 4.828, 12.459], [0.442, 7.311, 6.104], [3.07, 0.275, 10.509], [1.574, 8.473, 6.37], [0.241, 3.421, 5.362], [9.214, 2.897, 5.678], [8.401, 4.919, 11.716], [8.537, 1.519, 5.019], [8.112, 7.9, 5.685], [5.745, 7.101, 8.444], [7.882, 7.853, 7.306], [10.353, 6.924, 7.555], [9.902, 3.79, 9.886], [9.678, 10.44, 11.664], [0.036, 7.578, 9.033], [8.891, 10.11, 10.265], [7.937, 6.49, 11.338], [0.366, 6.205, 9.883], [7.291, 6.694, 8.295], [4.309, 4.074, 6.592], [5.854, 8.763, 12.42], [6.399, 10.209, 12.003], [3.362, 9.729, 8.101], [4.557, 2.524, 6.904], [8.149, 4.062, 5.294], [8.451, 0.153, 7.168], [8.473, 1.536, 8.036], [9.552, 8.747, 9.642], [4.128, 10.133, 9.453], [7.405, 5.312, 7.447], [1.439, 8.398, 9.034], [3.285, 7.091, 7.667], [7.002, 2.208, 8.106], [9.685, 7.836, 5.251], [3.456, 0.833, 12.012], [9.506, 3.739, 11.462], [8.098, 6.568, 9.682], [6.287, 6.498, 11.498], [8.669, 2.42, 11.91], [9.029, 1.026, 12.749], [2.047, 3.746, 11.733], [9.113, 0.973, 9.406], [2.763, 0.064, 13.184], [4.376, 4.826, 8.026], [3.276, 6.162, 13.383], [4.758, 8.86, 10.222], [1.964, 4.105, 10.155], [0.671, 4.661, 9.336], [0.984, 4.418, 7.783], [2.973, 2.421, 11.933], [4.568, 5.807, 14.263], [9.368, 2.627, 7.276], [7.516, 0.338, 13.084], [7.318, 6.586, 5.121], [1.026, 5.926, 5.525], [5.529, 4.662, 5.666], [1.424, 9.935, 19.855], [3.761, 6.432, 22.158], [6.248, 1.186, 23.918], [3.761, 9.932, 22.16], [6.257, 3.054, 19.892], [6.29, 6.433, 21.961], [1.043, 6.428, 21.982], [5.045, 4.686, 20.402], [6.247, 4.684, 23.915], [3.448, 1.178, 23.978], [10.41, 4.66, 20.394], [8.688, 8.18, 23.981], [1.002, 4.679, 23.938], [6.248, 8.189, 23.911], [9.017, 2.925, 22.166], [10.463, 6.332, 18.407], [3.96, 8.174, 18.316], [1.106, 7.089, 15.938], [2.517, 2.618, 17.905], [2.334, 4.744, 19.448], [7.73, 2.299, 18.784], [6.29, 9.939, 21.957], [2.3, 6.43, 23.561], [9.484, 1.286, 16.556], [1.215, 6.357, 19.953], [9.049, 4.785, 18.626], [10.135, 1.177, 22.461], [9.254, 1.101, 18.446], [7.541, 9.93, 23.546], [7.81, 6.9, 18.832], [1.044, 9.93, 21.98], [5.841, 3.811, 13.964], [10.308, 3.061, 18.398], [2.299, 2.928, 23.561], [4.489, 4.074, 15.884], [10.132, 4.677, 22.464], [9.668, 7.718, 16.572], [7.54, 6.43, 23.548], [2.299, 9.93, 23.562], [9.017, 9.928, 22.164], [3.071, 10.062, 18.362], [10.336, 8.189, 20.294], [6.292, 2.928, 21.958], [1.244, 2.951, 19.793], [7.835, 9.855, 18.158], [10.388, 1.153, 20.255], [7.54, 2.927, 23.547], [3.448, 8.18, 23.977], [4.879, 4.682, 22.442], [3.437, 4.503, 17.601], [6.076, 6.33, 19.783], [1.045, 2.924, 21.979], [3.763, 2.931, 22.162], [9.274, 8.168, 18.451], [3.987, 1.33, 18.683], [1.867, 5.236, 16.555], [4.878, 8.183, 22.44], [4.88, 1.182, 22.441], [2.536, 8.039, 16.764], [1.004, 8.181, 23.938], [8.686, 4.677, 23.979], [5.025, 7.998, 20.172], [10.133, 8.18, 22.463], [5.741, 0.568, 17.676], [2.406, 1.259, 20.088], [7.502, 4.684, 19.873], [1.004, 1.181, 23.938], [8.69, 1.176, 23.98], [4.568, 6.178, 18.21], [9.018, 6.429, 22.169], [3.447, 4.681, 23.976], [0.438, 8.576, 14.609], [1.893, 6.524, 14.072], [2.349, 8.01, 19.688], [5.665, 3.754, 11.56], [5.767, 8.731, 17.555], [1.192, 8.592, 12.28], [4.971, 4.533, 14.707], [0.066, 3.407, 15.702], [9.98, 1.272, 13.951], [6.436, 9.891, 17.828], [0.126, 9.898, 18.308], [8.29, 8.407, 14.609], [1.282, 0.052, 15.764], [5.029, 3.141, 18.267], [8.57, 4.487, 16.764], [6.81, 2.591, 16.226], [5.166, 0.844, 11.941], [5.099, 1.379, 20.318]]}, "structure_after_r2SCAN": {"cell_angstrom": [10.5, 10.5, 29.0], "elements": "Si Si Si O O Si O Si O O O O O Si O Si O Si O O O Si O O Si O O O O O Si Si Si O Si Si O Si O O O O Si O Si O O O O O Si Si O O O Si Si O O O Si O O Si O O O O O O O O Hf O O O Hf O O O O O O O O O O O Hf Hf O O O O Hf O Hf Hf Hf Hf Hf O O O O Hf O Hf O Hf Hf O O O O Hf O O Hf O Hf Hf Hf O O Hf Hf O Hf Hf O O O O Hf O O O O O O O O O O O Ba O Ba B Ba O B O Ba Ba O O Ba O O", "tags": "10000010011110101010001000001111110011000001101000111111111011110110100012221221221222211111122111212121121212221121112221122111221221211122122111111111111111111", "positions_angstrom": [[4.949, 7.604, 11.337], [4.351, 6.326, 8.602], [2.448, 8.462, 7.753], [2.838, 4.144, 5.913], [7.627, 9.33, 5.055], [5.653, 1.527, 7.502], [5.155, 0.72, 8.818], [7.677, 0.293, 5.75], [6.146, 0.677, 6.183], [0.43, 3.77, 12.256], [8.723, 7.559, 12.171], [4.146, 6.405, 10.201], [3.722, 7.371, 12.433], [7.079, 5.138, 5.856], [7.273, 10.052, 10.573], [1.261, 4.443, 6.163], [2.935, 4.84, 12.42], [0.442, 7.311, 6.104], [3.044, 0.338, 10.45], [1.574, 8.473, 6.37], [0.241, 3.421, 5.362], [9.214, 2.897, 5.678], [8.382, 4.946, 11.743], [8.537, 1.519, 5.019], [8.112, 7.9, 5.685], [5.745, 7.101, 8.444], [7.882, 7.853, 7.306], [10.353, 6.924, 7.555], [9.843, 3.81, 9.875], [9.642, 10.448, 11.652], [0.036, 7.573, 9.039], [8.873, 10.102, 10.257], [7.914, 6.511, 11.338], [0.364, 6.194, 9.87], [7.291, 6.694, 8.295], [4.309, 4.074, 6.592], [5.829, 8.776, 12.395], [6.363, 10.221, 11.952], [3.362, 9.729, 8.101], [4.557, 2.524, 6.904], [8.149, 4.062, 5.294], [8.451, 0.153, 7.168], [8.473, 1.536, 8.036], [9.542, 8.749, 9.615], [4.112, 10.146, 9.454], [7.405, 5.312, 7.447], [1.438, 8.39, 9.028], [3.285, 7.091, 7.667], [7.002, 2.208, 8.106], [9.685, 7.836, 5.251], [3.416, 0.825, 11.983], [9.47, 3.755, 11.463], [8.092, 6.554, 9.677], [6.265, 6.508, 11.481], [8.649, 2.43, 11.916], [8.986, 1.022, 12.74], [2.005, 3.73, 11.737], [9.108, 0.97, 9.4], [2.752, -0.012, 13.118], [4.376, 4.826, 8.026], [3.201, 6.147, 13.389], [4.714, 8.864, 10.223], [1.922, 4.05, 10.146], [0.646, 4.643, 9.339], [0.984, 4.418, 7.783], [2.927, 2.411, 11.964], [4.434, 5.717, 14.317], [9.368, 2.627, 7.276], [7.462, 0.365, 13.025], [7.318, 6.586, 5.121], [1.026, 5.926, 5.525], [5.529, 4.662, 5.666], [0.859, 9.679, 19.9], [3.184, 6.163, 22.18], [5.671, 0.917, 23.939], [3.184, 9.663, 22.182], [5.691, 2.787, 19.932], [5.713, 6.164, 21.982], [0.466, 6.159, 22.003], [4.481, 4.428, 20.411], [5.67, 4.415, 23.936], [2.871, 0.91, 24.0], [9.848, 4.38, 20.41], [8.111, 7.911, 24.002], [0.425, 4.41, 23.959], [5.671, 7.92, 23.932], [8.44, 2.656, 22.188], [9.892, 6.039, 18.444], [3.438, 7.912, 18.398], [0.767, 6.912, 15.832], [1.964, 2.344, 17.824], [1.752, 4.474, 19.406], [7.16, 1.979, 18.857], [5.713, 9.67, 21.978], [1.722, 6.16, 23.583], [8.873, 0.977, 16.536], [0.647, 6.092, 19.982], [8.475, 4.536, 18.68], [9.558, 0.908, 22.482], [8.687, 0.811, 18.449], [6.964, 9.662, 23.567], [7.289, 6.607, 18.814], [0.467, 9.662, 22.002], [5.535, 3.637, 14.067], [9.739, 2.763, 18.42], [1.722, 2.659, 23.582], [4.011, 3.942, 15.863], [9.555, 4.408, 22.485], [9.347, 7.496, 16.535], [6.963, 6.161, 23.569], [1.722, 9.661, 23.583], [8.44, 9.659, 22.186], [2.524, 9.8, 18.413], [9.762, 7.915, 20.288], [5.715, 2.66, 21.98], [0.666, 2.689, 19.822], [7.3, 9.573, 18.135], [9.824, 0.869, 20.266], [6.963, 2.658, 23.569], [2.871, 7.91, 23.999], [4.302, 4.413, 22.463], [2.915, 4.253, 17.605], [5.544, 6.057, 19.824], [0.468, 2.655, 22.0], [3.186, 2.662, 22.184], [8.778, 7.86, 18.428], [3.436, 1.077, 18.698], [1.388, 5.043, 16.482], [4.301, 7.914, 22.461], [4.303, 0.913, 22.462], [2.09, 7.859, 16.766], [0.426, 7.912, 23.96], [8.109, 4.408, 24.0], [4.476, 7.723, 20.215], [9.556, 7.911, 22.485], [5.187, 0.287, 17.693], [1.84, 1.022, 20.081], [6.933, 4.416, 19.921], [0.427, 0.912, 23.96], [8.113, 0.907, 24.001], [4.008, 5.92, 18.24], [8.441, 6.16, 22.19], [2.87, 4.412, 23.998], [0.174, 8.494, 14.585], [1.801, 6.528, 14.025], [1.776, 7.74, 19.705], [5.58, 3.802, 11.703], [5.224, 8.453, 17.623], [1.115, 8.587, 12.349], [4.654, 4.394, 14.768], [-0.437, 3.177, 15.832], [9.914, 1.208, 13.967], [5.897, 9.614, 17.848], [-0.407, 9.638, 18.318], [8.128, 8.547, 14.633], [0.977, -0.135, 16.03], [4.476, 2.885, 18.269], [7.994, 4.187, 16.84], [6.258, 2.32, 16.302], [5.126, 0.838, 11.884], [4.521, 1.124, 20.33]]}, "run_times": ["melt and quench of 2 cells with the learned potential PET-MAD, 64 runs (161 atoms): 2,412 to 5,776 s each on 4 vCPUs (AMD EPYC, Intel Xeon).", "r²SCAN relaxation, 127 runs (161 atoms): 145 to 1,361 s each on 16 vCPUs (AMD EPYC, Intel Xeon).", "HSE06 single point, 4 runs (161 atoms): 415 to 1,049 s each on 16 vCPUs (AMD EPYC, Intel Xeon)."]}